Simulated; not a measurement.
{"subject": "Diffusion of one P adatom on monolayer 1T-PtS₂", "series": ["Adatoms on monolayer 1T-PtS₂, in which the adatom changes", "P adatoms on free-standing monolayers, in which the monolayer changes"], "substrate": "The cell has Pt₁₆S₃₂ and one adatom, in 14.09 × 14.09 Å at 60°, and is 18.0 Å high. The sheet is free-standing, with no atom held, and its unstrained r²SCAN+rVV10 lattice constant is 3.523 Å. The clean slab was relaxed in each semilocal method, also from one random shake, which found nothing lower by over 0.02 eV.", "method": {"r²SCAN+rVV10": "Plane-wave PAW in the DFT code, with a cutoff of 570 eV (the middle of a smooth one), 2 × 2 k-points centred on Γ, Gaussian smearing of 0.01 eV extrapolated to zero, and a dipole correction. Spin is collinear, with a free moment. Each site and saddle is converged to 0.03 eV/Å on DFT's own forces, and each saddle's DFT curvature along its path is negative or nearly zero, unless a doubt says otherwise. Forces had an SCF tolerance of 1e-6 eV an atom, which is looser than the default. Each energy had the default, and the program's search for lower electronic states.", "rev-vdW-DF2": "Converged in the same way at its own lattice constant (+0.8%), with a cutoff of 420 eV. Its points began at r²SCAN+rVV10's, and it had no search of its own for other sites or paths.", "PBEsol": "Converged in the same way at its own lattice constant (+0.3%), with a cutoff of 420 eV. r²SCAN+rVV10's points didn't give its barriers, so it had a search of its own, from those paths.", "HSE06+D3(BJ)": "Single points on r²SCAN+rVV10's structures, at 420 eV, with the search for lower electronic states. D3 has its published weights, under which its coefficients can jump along a path, so the barriers are HSE06's without it. Only each route's highest saddle was repeated.", "search": "The learned potential PET-MAD-S v1.6.0 and then PET-OMat-S v1.0.0, corrected to this case's 50 r²SCAN+rVV10 points, proposed the structures. From 8 unlike places it found 3 sites and traced 7 paths between sites. Exchange with the surface's atoms isn't covered. Every energy here is DFT's, but which sites a saddle joins, and the stability of each point in other directions, rest on that corrected potential.", "left_out": "The energies have no zero-point or thermal part, and no spin–orbit coupling. The cell is neutral, and the surface has no defects but those named."}, "known_errors": ["Against 87 measured barriers on flat faces, mostly of metals, r²SCAN+rVV10's median error is 26% (0.08 eV), more often too high than too low, which misses our mark of 20%. Between cases that share an adatom or a substrate and differ by over 0.1 eV, it has the right order in 169 of 186 pairs, with a mean error of 47% of the mean difference. The measurements have errors too, and those of different laboratories sometimes differ severalfold. Only 9 of them aren't on metals (Ge(001), Si(001), TiO2(110), graphene), and there the median error is 31% (0.09 eV), or 26% in PBEsol.", "Against 26 measured adsorption energies of metal atoms, nearly all on metals, r²SCAN+rVV10's median error is 26% (0.53 eV; always guessing the measured median gives 15%), and it binds too strongly in 21. That misses our mark of 10%.", "A harder search from other starts, begun on another potential, was made for 10 random cases of this sort. It changed 1 of 8 barriers by over 0.03 eV (+0.03 eV), and 1 more had a value in only one of the searches. Rearranged structures are only met by chance, and it met one over 0.1 eV below the usual search's lowest in none of those cases. In one its lowest site was 0.4 eV (15%) higher.", "In 5 random cases on sheets, a wider cell changed barriers by a mean of 0.01 eV (2% of their mean size) and at most 0.02 eV, and adsorption energies by a mean of 0.03 eV (1% of their mean size) and at most 0.08 eV. In 1 case the larger cell gave no barrier."], "meanings": "An adsorption energy is from the clean slab and the free atom, and is negative where the atom binds. A barrier for hopping is the highest saddle on the lowest route that was found from the adatom's lowest site to a copy of it, less that site's energy. A structure counts as rearranged, and not as a site, if an atom of the slab has left its place, or if the adatom lies over 2 Å below where it would touch the slab from above (by covalent radii).", "doubts": ["Some of these results are doubtful; see the notes after them."], "energies_eV": {"barrier for hopping, in the easiest direction": {"r²SCAN+rVV10": 1.054, "rev-vdW-DF2": 0.953, "PBEsol": 0.918, "HSE06": 1.121}, "adsorption energy": {"r²SCAN+rVV10": -1.835, "rev-vdW-DF2": -2.032, "PBEsol": -2.275, "HSE06+D3(BJ)": -2.009}}, "agreement_between_methods": ["The barrier for hopping spans 0.203 eV among these 4 methods, or 20% of their mean size.", "The adsorption energy spans 0.440 eV among these 4 methods, or 22% of their mean size.", "They agree on the sign of each energy that more than one of them gives."], "rates_per_second": {"about": "At 25, 100, 250 and 400 °C, for crossing one copy of that saddle from the site that its barrier counts from, by transition-state theory with no tunnelling or recrossing. The prefactors haven't been checked against measurements, and an error of 0.1 eV in a barrier changes a rate 49-fold at 25 °C and 5.6-fold at 400 °C.", "hopping, in the easiest direction": {"prefactor": "6.2e12, 7.8e12, 1.1e13, 1.4e13 (assumed to be kT/h, so these rates may be tenfold off or more)", "r²SCAN+rVV10": "9.5e-6, 4.5e-2, 7.7e2, 1.8e5", "rev-vdW-DF2": "4.8e-4, 1.0e0, 7.2e3, 1.0e6", "PBEsol": "1.9e-3, 3.1e0, 1.6e4, 1.9e6", "HSE06": "7.0e-7, 5.6e-3, 1.7e2, 5.7e4", "fastest_over_slowest": "2.7e3, 5.5e2, 90, 33"}}, "routes_in_r²SCAN+rVV10": {"barrier for hopping, in the easiest direction": "Routes of this height span the whole plane. On the corrected potential one of them has 4 moves, of 1.4, 1.5, 1.4 and 1.4 Å, and advances by (-1.8, -3.1) Å."}, "sites_and_saddles_in_r²SCAN+rVV10": {"lowest site": {"nearest_neighbours_A": "1 S at 2.05, 1 Pt at 2.30", "height_over_the_clean_slab's_outermost_atom_A": 1.05, "most_displaced_atom_of_the_slab": "S, by 0.91 Å, with its neighbours 1 P at 2.05, 2 Pt at 2.39 Å", "adatom's_Bader_charge_e": 0.6, "adatom's_Hirshfeld_moment_muB": 0.58, "cell's_moment_muB": 1.0, "highest_filled_and_lowest_empty_level_at_the_sampled_k_points_from_the_vacuum_eV": {"r²SCAN+rVV10": [-6.18, -5.24], "HSE06+D3(BJ)": [-6.44, -4.98]}, "atoms_around_the_adatom_A": "P 0.00 0.00 0.00; S 1.71 0.98 -0.57; Pt -0.88 -0.51 -2.07; S -0.86 -2.62 -1.00; S -2.70 0.56 -1.00; Pt 1.10 2.67 -2.15; Pt 2.86 -0.38 -2.15; S 0.99 -1.33 -3.28; S -0.66 1.52 -3.28; S 2.81 -2.47 -0.97; S -0.73 3.67 -0.97"}, "saddle of the hop": {"energy_over_the_lowest_site_eV": 1.054, "place": "0.9 Å from a bond's middle", "nearest_neighbours_A": "1 S at 2.14, 1 S at 2.15, 1 Pt at 2.81", "height_over_the_clean_slab's_outermost_atom_A": 1.46, "most_displaced_atom_of_the_slab": "S, by 0.38 Å", "adatom's_Bader_charge_e": 0.5, "adatom's_Hirshfeld_moment_muB": 0.12, "cell's_moment_muB": 1.0, "highest_filled_and_lowest_empty_level_at_the_sampled_k_points_from_the_vacuum_eV": {"r²SCAN+rVV10": [-5.3, -4.94], "HSE06+D3(BJ)": [-5.55, -4.69]}, "adatom's_rough_share_of_the_motion_along_the_path": 0.46, "atoms_around_the_adatom_A": "P 0.00 0.00 0.00; S 1.75 0.23 -1.21; S -1.78 0.10 -1.20; Pt -0.21 -1.05 -2.60; S -0.22 -3.13 -1.43; S -0.15 3.15 -1.40; Pt 1.59 2.10 -2.64; Pt -1.91 2.07 -2.60; S -0.17 1.01 -3.82"}, "other site 1": {"energy_over_the_lowest_site_eV": 0.909, "place": "0.8 Å from the site above a chalcogen of the lower plane", "nearest_neighbours_A": "1 S at 2.14, 1 S at 2.18", "height_over_the_clean_slab's_outermost_atom_A": 1.61, "most_displaced_atom_of_the_slab": "S, by 0.35 Å", "adatom's_Bader_charge_e": 0.48, "adatom's_Hirshfeld_moment_muB": 0.21, "cell's_moment_muB": 1.0, "highest_filled_and_lowest_empty_level_at_the_sampled_k_points_from_the_vacuum_eV": {"r²SCAN+rVV10": [-5.55, -5.16]}, "atoms_around_the_adatom_A": "P 0.00 0.00 0.00; S 1.49 -0.17 -1.52; S -1.68 -0.21 -1.38; Pt -0.16 -1.31 -2.86; S -0.13 2.85 -1.60; Pt 1.59 1.79 -2.84; S -0.18 -3.36 -1.62; Pt -1.89 1.76 -2.77; S -0.17 0.76 -4.08"}}, "in_the_other_searches": {"PBEsol": {"lowest site": {"nearest_neighbours_A": "1 S at 2.06, 1 Pt at 2.29", "size_of_the_adatom's_moment_muB": 0.52}, "saddle of the easiest hop": {"place": "0.8 Å from a bond's middle", "nearest_neighbours_A": "1 S at 2.04", "size_of_the_adatom's_moment_muB": 0.52}}}, "clean_surface": {"band_edges_on_a_Γ_centred_3x3_mesh_from_the_vacuum_eV": {"r²SCAN+rVV10": [-6.68, -4.6], "HSE06+D3(BJ)": [-7.04, -4.33]}, "the_same_at_the_k_points_of_the_adatom's_runs,_which_can_miss_the_edges": {"r²SCAN+rVV10": [-6.68, -4.6], "HSE06+D3(BJ)": [-7.08, -4.33]}}, "free_atom": {"moment_muB": {"r²SCAN+rVV10": 3.0, "rev-vdW-DF2": 3.0, "PBEsol": 3.0, "HSE06+D3(BJ)": 3.0}}, "notes_on_the_results": {"doubts": ["The search in PBEsol ended with a site or path that DFT hadn't converged and that might change a barrier."]}, "run_times": ["r²SCAN+rVV10 scan of a sheet's lattice constant in the DFT code (3 atoms): 19 s on 8 vCPUs (AMD EPYC).", "r²SCAN+rVV10 relaxation of a clean slab (48 atoms): 124 s on 16 vCPUs (AMD EPYC).", "search for sites and paths on the learned potential PET-MAD-S v1.6.0 (49 atoms): 125 s on 8 vCPUs (AMD EPYC).", "r²SCAN+rVV10 single points that steer the search in the DFT code, 7 runs (49 atoms): 14 to 27 s each on one H100.", "search for sites and paths on the learned potential PET-OMat-S v1.0.0, corrected to the DFT points so far, 10 runs (49 atoms): 369 to 3,923 s each on 8 vCPUs (AMD EPYC, Intel Xeon).", "r²SCAN+rVV10 points that settle a minimum, and its search for lower states, in the DFT code, 2 runs (49 atoms): 34 to 61 s each on one H100.", "r²SCAN+rVV10 points that settle a saddle, and its search for lower states, in the DFT code, 4 runs (49 atoms): 44 to 99 s each on one H100.", "r²SCAN+rVV10 single point of a clean slab, with the search for lower states, in the DFT code (48 atoms): 245 s on 16 vCPUs (AMD EPYC 9755).", "r²SCAN+rVV10 states of a free atom in the DFT code (1 atoms): 82 s on 8 vCPUs (Intel Xeon).", "r²SCAN+rVV10 single point of a clean slab, for its band edges, in the DFT code (48 atoms): 8 s on one H100.", "rev-vdW-DF2 scan of a sheet's lattice constant in the DFT code (3 atoms): 51 s on 8 vCPUs (Intel Xeon).", "rev-vdW-DF2 relaxation of a clean slab, 2 runs (48 atoms): 15 to 245 s each on 16 vCPUs (Intel Xeon).", "rev-vdW-DF2 single point of a clean slab, with the search for lower states, in the DFT code (48 atoms): 75 s on 16 vCPUs (AMD EPYC 9755).", "rev-vdW-DF2 states of a free atom in the DFT code (1 atoms): 26 s on 8 vCPUs (AMD EPYC).", "rev-vdW-DF2 points that settle a minimum, and its search for lower states, in the DFT code (49 atoms): 25 s on one H100.", "rev-vdW-DF2 points that settle a saddle, and its search for lower states, in the DFT code, 2 runs (49 atoms): 28 to 71 s each on one H100.", "PBEsol scan of a sheet's lattice constant in the DFT code (3 atoms): 34 s on 8 vCPUs (Intel Xeon).", "PBEsol relaxation of a clean slab, 2 runs (48 atoms): 13 to 53 s each on 16 vCPUs (AMD EPYC, Intel Xeon).", "PBEsol single point of a clean slab, with the search for lower states, in the DFT code (48 atoms): 61 s on 16 vCPUs (AMD EPYC 9755).", "PBEsol states of a free atom in the DFT code (1 atoms): 12 s on 8 vCPUs (AMD EPYC).", "PBEsol points that settle a minimum, and its search for lower states, in the DFT code, 2 runs (49 atoms): 24 to 33 s each on one H100.", "PBEsol points that settle a saddle, and its search for lower states, in the DFT code, 6 runs (49 atoms): 36 to 131 s each on one H100.", "PBEsol single points that steer the search in the DFT code, 9 runs (49 atoms): 10 to 23 s each on one H100.", "search for sites and paths on the learned potential PET-OMat-S v1.0.0, corrected to the DFT points so far (49 atoms): 1,531 s on 16 vCPUs (AMD EPYC).", "HSE06+D3(BJ) single point of a clean slab, with the search for lower states, in the DFT code (48 atoms): 33 s on one H100.", "HSE06+D3(BJ) states of a free atom in the DFT code (1 atoms): 20 s on 8 vCPUs (AMD EPYC).", "HSE06+D3(BJ) single point of a clean slab, for its band edges, in the DFT code (48 atoms): 9 s on one H100.", "HSE06+D3(BJ) single points, with the search for lower states, in the DFT code (49 atoms): 49 s on one H100."]}